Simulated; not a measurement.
{"material": "amorphous SiO₂/largely crystalline HfO₂ with an oxide layer of 75% Ta and 25% Mo", "family": "dipole layers between amorphous silica and largely crystalline hafnia", "design": {"dopant": "Mo", "codopant": "Ta", "share": 75}, "added_cations_1e14_per_cm2": {"Mo": 1.81, "Ta": 5.44}, "method": "Learned potentials made this structure. NEP89 quenched the two films, and PET-MAD relaxed them, and then, with every mass set to 25 u, melted the middle of the stack at 5000 K, held it at 3200 K for 4.5 ps, cooled it to 1400 K in 9 ps and then to 100 K, and relaxed it. r²SCAN at 500 eV (PAW, Γ point, dipole correction) then relaxed it for up to 12 steps, towards 0.12 eV/Å. Atoms tagged 0 stayed where the potentials put them, and those tagged 2 moved as one body. The undoped stacks' and crystalline oxides' values were calculated beforehand in the DFT code, with the same PAW files. A threshold shift is the vacuum step of a blank, which is the same stack with a layer of HfO₂, less this stack's.", "check_against_measurements": "This method missed its check: for six elements, differences between mean shifts were 0.32 V off, where 0.25 was allowed and predicting no change gives 0.44. That supports a large change's direction, and not its size. The other quantities are unchecked. No measured shift was compared for Mo.", "limits": "There is no silicon channel, gate metal or fixed charge, and the layer was put at the interface by hand. The potentials have no explicit long-range electrostatics. PET-MAD's energies favour large dipoles more than r²SCAN's do, so it probably exaggerates differences between layers. The slab's free faces can set its gap. The melt's height is fixed by an assumed volume for each oxide, which the added thickness mostly repeats.", "note": "This is one small glass. Its step scatters from glass to glass by 0.6 to 1.2 V, depending on the layer, so only the mean of many is a prediction. A state's shares are as the DFT code divides it among the atoms, and another division would give other shares.", "zero_of_the_shifts": "The blank only adds HfO₂ to HfO₂, which should shift nothing, yet its vacuum step lies 0.26 ± 0.05 V from that of the stack with no layer, for an unknown cause. So the zero of these shifts is unsure by about that much, and those from the blank were mostly more negative than the measured ones.", "threshold_shift_of_all_cells_V": {"mean": -0.332, "standard_error": 0.071, "cells": 123, "mean_from_the_stack_with_no_layer": -0.061}, "r2SCAN": {"vacuum_step_hafnia_less_silica_eV": -1.313, "slab_gap_eV": 2.049, "highest_filled_state_shares": {"O": 0.95, "Si": 0.0, "Hf": 0.03, "Mo": 0.0, "Ta": 0.02}, "lowest_empty_state_shares": {"O": 0.4, "Si": 0.01, "Hf": 0.0, "Mo": 0.57, "Ta": 0.02}, "threshold_shift_V": -0.367, "largest_force_left_eV_per_angstrom": 0.087, "dopants": {"Mo": {"effective_coordination_number": 4.25, "oxygen_bond_angstrom": 1.803, "share_of_its_oxygens_on_Si": 0.25, "share_of_its_oxygens_on_Hf": 0.12}, "Ta": {"effective_coordination_number": 5.03, "oxygen_bond_angstrom": 1.931, "share_of_its_oxygens_on_Si": 0.28, "share_of_its_oxygens_on_Hf": 0.44}}, "Si_O_Si_bridges": 43, "oxygens_on_one_Si": 10, "O_O_bonds": 0}, "structure_from_the_learned_potentials": {"cell_angstrom": [10.5, 10.5, 30.0], "elements": "O O Si O O Si O Si Si O O O Si O O O O O O O O O O Si O O O O O Si Si O Si Si O O O O Si O O O O Si Si O Si Si Si O O Si Si O Si O O O Si O O O Si O Si O O Si O O O Si O O Hf O O O Hf O Hf O O O O O O Hf O O Hf O O O O O Hf O Hf O Hf O Hf O Hf Hf O Hf Hf Hf O Hf O O Hf O O Hf O Hf O Hf O O O O O O O O Hf Hf O Hf O O O O Hf O Hf O O O Mo O Ta O O O Ta O O O O Ta Ta O O O O O O O O O Mo O Ta Ta O O O", "tags": "10111001000001111011110001100110010111100010001010000010110100100001101012122121121112211211112112221122221222212121212211221221111211122221121211111111111111111111111111111", "positions_angstrom": [[6.816, 7.922, 11.302], [4.267, 9.809, 8.686], [2.228, 2.807, 10.312], [3.618, 3.484, 10.875], [0.987, 2.608, 11.365], [1.011, 0.326, 6.639], [6.202, 9.382, 6.766], [8.051, 0.392, 11.828], [4.406, 6.244, 7.107], [1.91, 1.123, 5.537], [3.037, 5.492, 7.498], [6.726, 3.792, 5.078], [10.164, 8.204, 6.526], [1.152, 6.695, 10.005], [9.06, 4.852, 15.525], [5.025, 5.112, 12.747], [8.901, 3.53, 11.2], [7.624, 4.59, 7.496], [2.399, 9.5, 10.415], [1.207, 1.4, 14.41], [1.108, 7.782, 17.614], [2.761, 1.407, 9.742], [8.337, 10.475, 7.756], [10.288, 6.881, 9.067], [7.386, 8.302, 8.805], [1.728, 3.84, 9.177], [8.596, 9.76, 10.773], [5.408, 3.419, 7.36], [9.9, 5.67, 8.061], [2.967, 9.331, 11.919], [6.06, 8.741, 12.49], [10.489, 1.35, 7.344], [3.357, 1.663, 6.064], [1.493, 6.633, 11.617], [8.288, 2.269, 6.424], [2.151, 7.974, 12.321], [2.681, 0.217, 12.76], [6.925, 4.017, 14.344], [8.007, 8.3, 10.29], [9.252, 4.658, 5.574], [2.946, 2.609, 7.345], [0.332, 9.541, 5.913], [4.579, 9.173, 11.978], [2.288, 4.052, 7.673], [7.985, 3.82, 6.106], [8.599, 2.178, 9.06], [7.779, 2.794, 10.293], [4.647, 9.438, 7.145], [2.83, 10.407, 9.171], [0.233, 6.815, 5.891], [1.908, 10.267, 7.863], [6.268, 4.406, 8.349], [8.918, 1.454, 7.662], [4.84, 5.424, 5.742], [3.7, 4.357, 12.225], [10.433, 8.205, 8.14], [0.122, 6.256, 12.336], [6.603, 3.806, 9.805], [7.622, 9.087, 7.419], [9.142, 7.16, 10.189], [4.16, 0.255, 6.292], [5.475, 5.844, 8.316], [10.027, 2.764, 12.116], [4.175, 7.852, 6.898], [10.364, 5.351, 6.529], [8.543, 8.26, 6.366], [1.026, 4.237, 6.672], [5.181, 6.049, 17.268], [10.227, 3.737, 13.402], [4.233, 2.712, 5.148], [7.135, 1.541, 11.102], [5.255, 3.833, 5.763], [0.289, 7.582, 21.245], [6.575, 0.684, 24.862], [6.527, 2.352, 20.779], [6.578, 4.183, 24.872], [1.324, 0.681, 24.862], [8.456, 3.768, 17.718], [2.619, 9.424, 24.493], [2.526, 5.44, 12.064], [6.496, 6.071, 20.616], [9.345, 2.431, 23.103], [5.246, 0.688, 21.227], [4.439, 0.429, 14.645], [9.342, 1.261, 12.413], [9.016, 7.683, 24.914], [6.623, 5.93, 22.91], [9.46, 7.418, 19.503], [5.805, 4.225, 21.186], [6.62, 9.433, 22.905], [1.627, 5.629, 20.803], [8.35, 2.755, 20.196], [5.677, 9.653, 19.079], [2.94, 6.0, 19.244], [6.624, 2.44, 22.908], [2.653, 8.344, 20.187], [9.559, 4.133, 19.331], [1.372, 5.927, 22.91], [2.622, 2.427, 24.496], [6.576, 7.684, 24.863], [1.193, 9.498, 20.867], [3.024, 2.302, 18.71], [7.871, 9.43, 24.489], [4.092, 9.426, 23.103], [10.458, 0.681, 23.389], [7.872, 2.429, 24.492], [0.196, 4.142, 21.218], [7.872, 5.93, 24.495], [2.62, 5.925, 24.498], [10.457, 7.68, 23.389], [3.765, 7.677, 24.92], [8.014, 9.411, 16.763], [3.77, 4.176, 24.922], [7.773, 0.457, 20.807], [5.206, 7.678, 23.392], [8.428, 0.44, 17.891], [4.094, 5.928, 23.109], [9.302, 0.879, 19.619], [1.323, 7.677, 24.865], [10.461, 4.181, 23.393], [0.278, 5.801, 19.221], [6.524, 9.356, 20.797], [9.016, 0.678, 24.914], [9.343, 9.431, 23.097], [10.188, 9.456, 19.529], [3.764, 0.672, 24.916], [1.374, 2.437, 22.909], [8.615, 7.881, 17.762], [0.227, 2.376, 19.22], [2.584, 0.532, 20.564], [0.756, 8.562, 15.818], [5.211, 4.18, 23.396], [8.358, 5.602, 20.016], [1.664, 2.393, 20.665], [2.722, 4.011, 20.97], [4.096, 2.43, 23.109], [1.37, 9.428, 22.906], [9.02, 4.178, 24.916], [5.206, 0.678, 23.39], [5.377, 7.651, 21.292], [4.218, 0.52, 19.316], [1.327, 4.18, 24.871], [0.162, 0.793, 21.302], [9.344, 5.93, 23.106], [0.164, 1.561, 15.914], [6.106, 9.171, 16.114], [7.846, 3.41, 15.997], [0.657, 2.992, 16.633], [3.292, 9.55, 18.039], [2.649, 9.158, 15.416], [4.354, 2.818, 17.424], [6.116, 2.926, 16.579], [5.927, 6.137, 18.678], [3.481, 3.042, 13.271], [0.377, 6.844, 14.912], [2.771, 7.642, 18.452], [6.337, 5.782, 14.01], [0.739, 0.227, 16.884], [5.862, 7.678, 13.685], [5.471, 2.24, 19.064], [8.097, 6.233, 13.444], [7.854, 7.909, 20.586], [4.618, 0.812, 17.142], [6.068, 6.015, 15.89], [8.85, 1.84, 15.514], [4.242, 4.708, 17.236], [3.105, 1.503, 14.159], [9.492, 9.403, 15.444], [4.312, 9.635, 16.333], [9.814, 5.597, 13.955], [4.202, 7.394, 17.086], [3.247, 2.386, 15.76], [7.029, 10.057, 12.815]]}, "structure_after_r2SCAN": {"cell_angstrom": [10.5, 10.5, 30.0], "elements": "O O Si O O Si O Si Si O O O Si O O O O O O O O O O Si O O O O O Si Si O Si Si O O O O Si O O O O Si Si O Si Si Si O O Si Si O Si O O O Si O O O Si O Si O O Si O O O Si O O Hf O O O Hf O Hf O O O O O O Hf O O Hf O O O O O Hf O Hf O Hf O Hf O Hf Hf O Hf Hf Hf O Hf O O Hf O O Hf O Hf O Hf O O O O O O O O Hf Hf O Hf O O O O Hf O Hf O O O Mo O Ta O O O Ta O O O O Ta Ta O O O O O O O O O Mo O Ta Ta O O O", "tags": "10111001000001111011110001100110010111100010001010000010110100100001101012122121121112211211112112221122221222212121212211221221111211122221121211111111111111111111111111111", "positions_angstrom": [[6.725, 7.828, 11.293], [4.267, 9.809, 8.686], [2.159, 2.723, 10.31], [3.467, 3.397, 11.032], [0.843, 2.423, 11.236], [1.011, 0.326, 6.639], [6.202, 9.382, 6.766], [7.93, 0.29, 11.827], [4.406, 6.244, 7.107], [1.91, 1.123, 5.537], [3.037, 5.492, 7.498], [6.726, 3.792, 5.078], [10.164, 8.204, 6.526], [1.05, 6.598, 10.1], [8.84, 4.184, 15.401], [4.684, 4.97, 12.995], [8.797, 3.428, 11.263], [7.624, 4.59, 7.496], [2.374, 9.386, 10.38], [0.864, 0.969, 14.568], [0.6, 7.383, 17.888], [2.764, 1.348, 9.754], [8.337, 10.475, 7.756], [10.288, 6.881, 9.067], [7.386, 8.302, 8.805], [1.747, 3.804, 9.179], [8.527, 9.663, 10.814], [5.408, 3.419, 7.36], [9.9, 5.67, 8.061], [2.826, 9.189, 11.922], [5.951, 8.604, 12.504], [10.489, 1.35, 7.344], [3.357, 1.663, 6.064], [1.255, 6.505, 11.741], [8.288, 2.269, 6.424], [1.984, 7.859, 12.336], [2.463, 0.078, 12.735], [6.433, 3.826, 14.65], [7.943, 8.221, 10.306], [9.252, 4.658, 5.574], [2.946, 2.609, 7.345], [0.332, 9.541, 5.913], [4.439, 9.016, 12.058], [2.288, 4.052, 7.673], [7.985, 3.82, 6.106], [8.599, 2.178, 9.06], [7.716, 2.721, 10.287], [4.647, 9.438, 7.145], [2.818, 10.353, 9.185], [0.233, 6.815, 5.891], [1.908, 10.267, 7.863], [6.268, 4.406, 8.349], [8.918, 1.454, 7.662], [4.84, 5.424, 5.742], [3.385, 4.182, 12.43], [10.433, 8.205, 8.14], [-0.133, 6.194, 12.484], [6.573, 3.767, 9.795], [7.622, 9.087, 7.419], [9.096, 7.112, 10.161], [4.16, 0.255, 6.292], [5.475, 5.844, 8.316], [9.953, 2.603, 12.085], [4.175, 7.852, 6.898], [10.364, 5.351, 6.529], [8.543, 8.26, 6.366], [1.026, 4.237, 6.672], [4.687, 5.751, 17.456], [10.289, 3.534, 13.356], [4.233, 2.712, 5.148], [7.06, 1.438, 11.041], [5.255, 3.833, 5.763], [-0.352, 7.175, 21.455], [5.825, 0.26, 25.104], [5.817, 1.926, 21.008], [5.828, 3.759, 25.114], [0.573, 0.258, 25.105], [7.942, 3.691, 17.778], [1.869, 9.0, 24.736], [2.218, 5.267, 12.23], [5.813, 5.655, 20.868], [8.595, 2.007, 23.345], [4.498, 0.282, 21.449], [3.898, 0.084, 14.838], [9.22, 1.141, 12.434], [8.266, 7.259, 25.157], [5.873, 5.506, 23.153], [8.773, 7.027, 19.742], [5.107, 3.81, 21.416], [5.87, 9.009, 23.147], [0.891, 5.23, 21.044], [7.589, 2.342, 20.265], [4.887, 9.228, 19.309], [2.29, 5.73, 19.629], [5.874, 2.016, 23.151], [2.092, 8.181, 20.41], [8.85, 3.747, 19.544], [0.621, 5.504, 23.153], [1.872, 2.003, 24.739], [5.825, 7.261, 25.106], [0.511, 9.13, 21.097], [2.463, 1.948, 18.711], [7.121, 9.006, 24.731], [3.341, 9.002, 23.345], [9.707, 0.257, 23.631], [7.122, 2.005, 24.735], [-0.558, 3.724, 21.467], [7.122, 5.506, 24.738], [1.87, 5.501, 24.74], [9.707, 7.256, 23.632], [3.015, 7.253, 25.163], [7.487, 8.983, 16.897], [3.02, 3.752, 25.165], [7.036, 0.042, 20.998], [4.456, 7.254, 23.635], [7.816, -0.01, 18.068], [3.344, 5.504, 23.352], [8.58, 0.462, 19.827], [0.573, 7.253, 25.108], [9.71, 3.757, 23.635], [-0.407, 5.391, 19.452], [5.754, 8.948, 21.017], [8.266, 0.254, 25.156], [8.593, 9.008, 23.34], [9.517, 9.05, 19.764], [3.014, 0.248, 25.158], [0.624, 2.013, 23.152], [8.047, 7.467, 17.943], [-0.49, 1.979, 19.443], [1.822, 0.246, 20.723], [0.286, 8.149, 16.071], [4.461, 3.756, 23.639], [7.697, 5.205, 20.334], [0.853, 2.018, 20.985], [1.975, 3.592, 21.174], [3.346, 2.006, 23.352], [0.62, 9.004, 23.149], [8.269, 3.755, 25.159], [4.455, 0.254, 23.633], [4.666, 7.218, 21.532], [3.484, 0.184, 19.486], [0.577, 3.756, 25.113], [-0.598, 0.377, 21.548], [8.594, 5.506, 23.349], [-0.275, 1.121, 16.044], [5.558, 8.803, 16.302], [7.402, 3.034, 16.131], [0.223, 2.505, 16.828], [2.602, 9.264, 18.152], [2.157, 8.706, 15.576], [3.87, 2.454, 17.558], [5.716, 2.459, 16.784], [5.374, 5.794, 18.9], [3.093, 2.853, 13.408], [0.004, 6.416, 15.174], [2.25, 7.337, 18.741], [5.996, 5.636, 14.226], [0.231, -0.204, 17.055], [5.791, 7.536, 13.712], [4.849, 1.826, 19.281], [7.807, 5.85, 13.648], [7.134, 7.544, 20.76], [4.09, 0.448, 17.31], [5.591, 5.897, 16.083], [8.404, 1.414, 15.704], [3.826, 4.369, 17.371], [2.704, 1.254, 14.259], [9.016, 8.962, 15.631], [3.759, 9.274, 16.531], [9.574, 5.251, 14.026], [3.664, 7.067, 17.366], [2.842, 2.141, 15.857], [6.881, 9.962, 12.796]]}, "run_times": ["melt and quench of 2 cells with the learned potential PET-MAD, 64 runs (173 atoms): 2,261 to 5,002 s each on 4 vCPUs (AMD EPYC, Intel Xeon).", "r²SCAN relaxation, 128 runs (173 atoms): 143 to 1,154 s each on 16 vCPUs (AMD EPYC, Intel Xeon).", "HSE06 single point, 4 runs (173 atoms): 465 to 1,065 s each on 16 vCPUs (AMD EPYC, Intel Xeon)."]}